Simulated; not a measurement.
{"formula": "Bi2Te3", "space_group": "R-3m", "property": "point defect", "of": {"defect": "interstitial Te"}, "method": {"name": "HSE06 supercell at one k-point, with the atoms relaxed from where r²SCAN+rVV10 left them after a search in PBEsol, and corrected for its size, with r²SCAN+rVV10's changes of energy in a larger supercell of 95 atoms", "program": "VASP 6.6.1, with our DFT code for the band gap and the permittivities, and pydefect 0.10.1 for the correction", "known_error": "This sort of defect wasn't checked systematically, but donors' levels deeper than 0.1 eV were 0.3 eV from measured ones on average, and anion vacancies' 0.5 eV; those tests had no larger supercell and no relaxation in the hybrid."}, "notes": ["Charges from +4 to −2 were calculated, in a supercell of 50 atoms whose images lie 11.6 Å apart. There, at one mean-value k-point, away from Γ, VASP relaxed 34 defect structures with PBEsol, and then, with r²SCAN+rVV10, the best at each charge that the defect held. A relaxation stops, often at its first step in the second functional, once it is predicted to gain under 4 meV more in the first or 8 meV in the second, and that gain is counted. One that runs out of steps may have up to 50 meV left. The size correction (after Kumagai and Oba) uses a static permittivity of 23 to 101 by axis.", "Each charge's spin was chosen in PBEsol, at a k-point that splits degenerate levels, so a higher one may be the true one. Only its likeliest places were calculated, so a lower one may have been missed. Only the nearest neighbours are listed, so longer bonds may be left out.", "The remaining notes are on the crystal's structure and ground state.", "The ground state's two gaps alone don't show whether spin–orbit coupling has inverted the bands.", "Without spin–orbit coupling, the gap in r²SCAN+rVV10 of a compound of Pb, Bi or Po can be far wider than the real one, as it is in PbTe and Bi₂Te₃.", "With spin–orbit coupling a gap in r²SCAN+rVV10 is usually too narrow, unless the bands are inverted, so it needn't be nearer the real one than the gap without."], "caution": "Some of these results are doubtful; see the notes after them.", "structure": {"cell": {"a": 4.393, "c": 31.468}, "sites": [["Bi", "6c", 0, 0, 0.3982], ["Te", "3a", 0, 0, 0], ["Te", "6c", 0, 0, 0.2141]], "relaxed_in": "r²SCAN+rVV10", "starting_structure": "a measured one from the Crystallography Open Database"}, "values": {"host_band_gap_eV": 0.87, "stable_charges": null, "transition_levels": [{"charges": "+4/0", "above_valence_band_eV": null, "below_conduction_band_eV": null}]}, "ground_state": {"method": "r²SCAN+rVV10", "program": "our DFT code", "energy_above_hull_meV_per_atom": 0, "magnetic_order": "none"}, "notes_on_the_results": {"notes": ["VASP then relaxed the perfect cell and seven of the defect's structures in HSE06, on the same lattice but without dispersion forces. The perfect cell's atoms moved by up to 0.04 Å, which gained 0.05 eV, and the defect's structures were given the same moves beforehand. The valence-band top is the perfect cell's highest level, moved by r²SCAN's step from its k-point to the true top. The gap of 0.87 eV is HSE06's by our DFT code on r²SCAN's structure, plus the 0.01 eV by which relaxing widened it at the cell's k-point. These values leave out spin–orbit coupling, which narrows the ground state's gap by 0.63 eV.", "The study in r²SCAN has these doubts. The closed shell at a charge of +2 came out unstable beside a stable open one, from whose structure it wasn't started. So a lower form or spin of it may have been missed, and its energy and levels aren't settled. That charge may be the lowest in mid-gap, so the energy there isn't settled. The hybrid started only from its structures, so a level beside a charge of +2 isn't settled here either.", "With r²SCAN+rVV10, VASP also relaxed the states that are stable or nearly so in a larger supercell, of 95 atoms whose images lie 15.2 Å apart, and corrected them likewise. That changed their energies by +0.37 eV at +4, +0.03 eV at +3, −0.19 eV at +2, −0.16 eV at +1, −0.18 eV at 0, +0.04 eV at −1 and −0.30 eV at −2. HSE06 wasn't run in that cell, and its energies at those charges are given the same changes.", "As the Fermi level rises through the gap, the defect's charge seems to go from +4 to 0. (+4/0) isn't settled, and came out 0.26 eV above the valence-band top and 0.61 eV below the conduction-band bottom. It takes more than one electron at once (negative U), and there the charge +3 lies 0.05 eV higher, +2 lies 0.15 eV higher and +1 lies 0.04 eV higher. No negative state was found to be stable in the gap (though the crossing (0/−2) lies only 0.11 eV inside the conduction band).", "Counting from the valence-band top, the study from r²SCAN+rVV10's energies, in HSE06's gap of 0.86 eV on r²SCAN's structure, has (+4/+1) at 0.21 eV; (+1/0) at 0.23 eV. Not all of that study's levels are settled.", "At a charge of 0, it has 3 Te at 2.73 to 3.27 Å and 1 Bi at 2.87 Å, and one Te atom has moved 1.2 Å away from it. At a charge of +4, it has 6 Te at 2.98 to 3.00 Å and 2 Bi at 3.62 Å.", "At a charge of −2 it can rearrange, but the best such structure that was found misses being stable by 0.21 eV where it comes nearest: it has 3 Bi at 2.85 to 3.30 Å and 2 Te at 3.19 to 3.33 Å, and one Bi atom has moved 2.3 Å away from it.", "The defect's own relaxation in HSE06 gained 0.04 eV at +4, 0.03 eV at +3, 0.03 eV at +2, 0.02 eV at +1, 0.02 eV at 0, 0.03 eV at −1 and 0.03 eV at −2.", "The following capture's numbers are only for information, and aren't settled, since one of its two states isn't counted as stable. At a charge of +4 the defect can capture an electron from the conduction-band bottom, which frees 0.55 eV. The atoms then move, by 4.7 amu^½ Å in mass-weighted distance, and give 0.15 eV to phonons, so the emission peaks at 0.40 eV. By the forces that set off that motion, the phonons' mean energy is 9 meV, and so the Huang–Rhys factor is 17. That makes the band 0.09 eV wide at half its height in the cold, and 0.21 eV at 300 K. The two states' parabolas cross 0.26 eV up, which is the classical barrier to capture without light. Any error in HSE06's gap passes into these energies. This capture is at the level (+4/+3), 0.31 eV above the valence-band top and 0.55 eV below the conduction-band bottom. That isn't among the levels above, since the state at a charge of +3 misses being stable by 0.05 eV where it comes nearest. In that state, with one unpaired electron and 36% of the atoms' spin on one Te, it has 6 Te at 2.96 to 3.14 Å and 2 Bi at 3.57 Å.", "That near the valence-band top, and at so high a charge, (+4/0) may not lie in the gap at all, given the error of the correction for the cell's size. Not every starting structure settled in the search for a distortion that traps a hole at a charge of −2, so a lower state at a charge of −1 may have been missed.", "The remaining notes are on the crystal's structure and ground state.", "Learned potentials relaxed some other structures of this formula and put them higher, and DFT didn't calculate them, so one may still be lower."]}, "run_times": {"this_property": ["Our DFT code, r²SCAN single point, 2 runs (5 atoms): 4 s (64 k-points) and 5 s (338 k-points) on 4 vCPUs (AMD EPYC).", "Our DFT code, r²SCAN single point with band energies, 3 runs (5 atoms): from 5 s (144 k-points, bands at 23 k-points) to 10 s (144 k-points, bands at 94 k-points) on 4 vCPUs (AMD EPYC), summing to 21 s.", "Our DFT code, HSE06 single point with band energies (5 atoms, 100 k-points, bands at 6 k-points): 66 s on 16 vCPUs (AMD EPYC).", "Our DFT code, r²SCAN DFPT Γ-point phonons, permittivity and Born charges with their ground state (5 atoms, 338 k-points, 3,136-point k-mesh for the density and further k-points of its own for the field's response): 84 s on 16 vCPUs (AMD EPYC).", "pydefect, finite-size charge corrections, 47 runs: 2 to 3 s each on 4 vCPUs, summing to 1.9 min.", "Its runs, timed or not, include those on the perfect crystal, and the semilocal search for the defect's structures."]}}